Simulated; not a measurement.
{"formula": "MnPtGa", "space_group": "P6_3/mmc", "property": "magnetic moments under pressure", "method": {"name": "r²SCAN, from cells of slightly less and more volume with the shape and atoms relaxed, at 0 K", "program": "dft", "known_error": "In our tests of r²SCAN on three strongly magnetic metals, the net moment's fall with pressure was within 12% of the measured one in two of them, but three times too small in YFe₂, and in 29 crystals whose d ln m/d ln V was 1 or more, another meta-GGA found no magnetic order in half, and typically differed by a factor of two in the rest."}, "notes": ["r²SCAN can give V, Cr or Mn moments that are too large, or that the real metal lacks, and may then make it far too soft. In one test, on ten metals in which a third or more of the atoms were of those elements and had at least 1 μB, three bulk moduli were 24 to 43% below the measured ones, and the rest within 18%.", "The values leave out spin–orbit coupling.", "The remaining notes are on the crystal's structure and ground state.", "r²SCAN can give a metal moments that are too large, or that the real one lacks, and can choose the wrong order.", "r²SCAN's large moments on Mn made several metals' volumes over 5% too large in our tests."], "values": {"log_moment_slope_with_log_volume": 0.35, "hydrostatic_bulk_modulus_GPa": 146}, "structure": {"cell": {"a": 4.326, "c": 5.577}, "sites": [["Mn", "2a", 0, 0, 0], ["Pt", "2c", "1/3", "2/3", 0.25], ["Ga", "2d", "1/3", "2/3", 0.75]], "relaxed_in": "r²SCAN", "starting_structure": "a measured one from the Crystallography Open Database"}, "ground_state": {"method": "r²SCAN", "program": "dft", "energy_above_hull_meV_per_atom": 0, "magnetic_order": "ferromagnetic"}, "notes_on_the_results": {"notes": ["With 2% less and more volume (steps of 0.02 in ln V), and the shape and atoms relaxed, in the same magnetic order, the pressure changes by +3.07 and −2.77 GPa, which is a bulk modulus of 146 GPa. Each 1% of volume changes a by 0.24% and c by 0.51%.", "The integral of the spin density's size, which is 1.50 μB per atom, changes by −0.72% when squeezed and by +0.69% when stretched, so d ln m/d ln V is 0.35. The net moment changes by −0.023 and +0.021 μB per formula unit."]}, "run_times": {"this_property": ["r²SCAN relaxation in a fixed cell, 5 runs (6 atoms, 1,296 k-points, spin-polarised, 1 step): 6 to 10 s each on 16 vCPUs (AMD EPYC), summing to 40 s."]}}